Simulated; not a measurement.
{"property": "adsorption energy", "adsorbate": "HfCp(NMe2)3", "adsorbate_name": "(cyclopentadienyl)tris(dimethylamido)hafnium", "adsorbate_formula": "C11H23HfN3", "surface": "TiN(111), with a full layer of O in the places of the next N, and H on one O in three", "series": ["Adsorption of compounds of Hf on TiN(111), with a full layer of O in the places of the next N, and H on one O in three, changing the ligands", "Adsorption of HfCp(NMe2)3 on the metals, nitrides and oxides that meet in selective deposition, changing the surface", "Adsorption of HfCp(NMe2)3 on TiN(111), changing how the surface is ended"], "definition": "The energy of the slab with one adsorbate, less those of the relaxed clean slab and the free adsorbate, so that a negative one means binding. It has no zero-point, thermal or spin–orbit term.", "method": "Plane-wave PAW DFT, with a dipole correction and Gaussian smearing of 0.2 eV, extrapolated to none. r²SCAN+rVV10 relaxed the slabs at a cutoff of 570 eV with a shifted 2×2 mesh, and their energies are single points with a shifted 3×3 mesh. rev-vdW-DF2 and vdW-DF2 each relaxed the lowest structure and its references again, with no search of its own (so a looser form may be lower in it) and with the slab scaled to its own lattice, at 510 eV (570 for vdW-DF2). The free adsorbate is in a box, at Γ with 0.01 eV of smearing, relaxed from a conformer that the learned potential OrbMol chose. The DFT code's cutoffs are the middle of a smooth edge, and its single points have its search for lower electronic states. The slab's runs have no spin.", "slab": "The slab was cut from the bulk crystal, with 7 atomic layers, of which 4 are Ti. The lowest 3 are held at the bulk's places. A held layer of O covers its back. Its pattern was then repeated in a wider cell. Its cell has 84 Ti, 63 N, 42 O and 7 H, and one adsorbate on one side, which is 0.62 per nm².", "search": "The learned potential PET-MAD with D3 and another learned potential proposed poses from 240 starts and 48 further moves. DFT took a few steps in 24 trials, and went on to relax 11. The search was for the whole molecule, and didn't look for its reactions, whose products may lie much lower. A further search with PET-MAD, from 80 more starts, let the molecule's ligands slip on its metal, and DFT's trials include its best whole poses. Starts were put in contact, so a barrier may lie between the gas and a structure here.", "known_errors": "This sort of face wasn't checked against measurements. On others r²SCAN+rVV10 mostly bound small adsorbates too strongly, with mean errors of 23% for atoms, radicals and CO on bare metals, 31% for other molecules there and 41% on bare conducting compounds. Against the RPA on its own structures, on Cu, Ru, Mo and TiN, r²SCAN+rVV10 bound molecules more strongly by 0.42 eV on average (44%, in 38 cases), and atoms and radicals by 0.45 eV (12%, in 17). rev-vdW-DF2 did so by 21% and 13%. In 70 random cases, two searches that were at least as thorough as this one differed by over 0.05 eV in five (by up to 1.2 eV, or about 50%), and in a sixth only one of them found a minimum with the molecule whole. So a lower structure is missed in a few per cent or more. In 25 cases, 1.3 to 2 times the area moved the energy by 0.02 eV on average (1%), and 0.19 at most. On ten metallic faces two more held layers moved CO's and O's energies by 0.06 eV on average (2%), and by 0.13 at most.", "notes": ["The full, ordered layer is an idealised ending."], "adsorption_energy_eV": {"r²SCAN+rVV10": -1.0, "rev-vdW-DF2": null, "vdW-DF2": -1.05}, "why_null": {"rev-vdW-DF2": "It didn't keep this form in that functional. It has become C11H24HfN3 (with H from the slab, with no bond to the surface). Within the slab 1 O–H bond opened."}, "agreement": "The 2 functionals agree on the sign. They span 0.05 eV, or 5% of r²SCAN+rVV10's value.", "lower_product_from_another_start": {"about": "So in r²SCAN+rVV10 the whole adsorbate is at best metastable. The barrier to this wasn't calculated and may be high, and other products may lie lower.", "binding": "It has become C11H24HfN3 (with H from the slab, with no bond to the surface). Within the slab 1 O–H bond opened.", "energy_from_the_same_zero_eV": {"r²SCAN+rVV10": -1.85, "rev-vdW-DF2": -1.61, "vdW-DF2": -1.53}}, "log10_of_the_desorption_rate_per_s": {"about": "Only an estimate, which takes the binding energy for the barrier. Its prefactor of 1e16 per second is assumed, and could be off by two or three powers of ten. Each 0.1 eV of error in the energy is about another, and r²SCAN+rVV10 mostly binds too strongly, so the true rate is probably higher, and may lie outside the range. A reaction may come first.", "150 °C": {"r²SCAN+rVV10": 4, "range_over_the_functionals": [3, 4]}, "300 °C": {"r²SCAN+rVV10": 7, "range_over_the_functionals": [7, 7]}}, "in_r²SCAN+rVV10": {"geometry": {"about": "A bond here is a distance within 0.4 Å of the sum of two covalent radii, or 0.3 Å with H.", "binding": "No atom of it is within bonding distance of the surface, and it has no ordinary hydrogen bond.", "pair_that_comes_nearest_to_a_bond_ang": {"adsorbate C to surface H": 2.34}, "height_of_its_lowest_C_over_the_outermost_O_ang": 2.83, "its_most_changed_bonds_free_and_adsorbed_ang": {"Hf–C": [[2.512, 2.55], [2.537, 2.563], [2.554, 2.568], [2.535, 2.543]], "C–C": [[1.41, 1.421], [1.418, 1.414], [1.412, 1.414], [1.414, 1.413]]}, "largest_move_in_the_slab_but_for_H_ang": {"O": 0.01}, "shortest_distance_to_its_periodic_images_ang": 6.88}, "parts_of_the_energy_eV": {"straining_the_slab": 0.01, "straining_the_adsorbate": 0.05, "joining_the_two_in_those_shapes": -1.06}, "rVV10's_term_within_the_whole_eV": -0.66, "bader_charges_e": {"net_on_the_adsorbate's_atoms": 0.03}, "dipole_of_the_free_adsorbate_debye": 0.21, "work_function_clean_and_covered_eV": [3.53, 3.52], "structure": {"about": "In Å, from the slab's nearest atom, with z along the outward normal.", "cell_ang": [[13.688, 0.0, 0.0], [-6.844, 11.855, 0.0], [0.0, 0.0, 34.0]], "adsorbate": ["Hf 4.40 -0.16 3.34", "C 2.95 -2.27 3.12", "C 3.45 -1.98 1.83", "C 4.86 -2.17 1.85", "C 5.22 -2.57 3.15", "C 4.05 -2.63 3.94", "H 1.92 -2.22 3.44", "H 2.87 -1.63 0.98", "H 5.52 -2.01 1.01", "H 6.23 -2.78 3.49", "H 4.00 -2.89 4.98", "C 3.50 2.54 2.16", "N 3.14 1.15 2.40", "C 1.74 0.94 2.08", "H 3.26 2.85 1.14", "H 2.94 3.22 2.83", "H 4.56 2.71 2.35", "H 1.45 -0.10 2.21", "H 1.09 1.55 2.72", "H 1.54 1.24 1.04", "C 6.96 1.50 4.03", "N 6.22 0.72 3.06", "C 6.90 0.69 1.79", "H 6.44 1.55 4.98", "H 7.97 1.08 4.20", "H 7.11 2.54 3.67", "H 7.92 0.27 1.87", "H 6.36 0.09 1.05", "H 7.02 1.71 1.37", "C 4.79 -0.37 6.35", "N 4.06 0.31 5.29", "C 3.07 1.21 5.83", "H 4.13 -0.99 6.98", "H 5.56 -1.02 5.93", "H 5.29 0.35 7.01", "H 2.54 1.71 5.03", "H 3.54 1.98 6.47", "H 2.33 0.68 6.45"], "nearest_atoms_of_the_slab": ["H 0.00 0.00 0.00", "H 3.91 -3.38 0.00", "H 4.83 1.65 0.01", "O 5.86 -1.13 -1.08", "O 2.92 -0.57 -1.08", "O 1.95 2.26 -1.08", "O 7.81 1.12 -1.09", "O -0.01 0.00 -0.96", "O 3.90 -3.39 -0.97", "O 3.90 4.51 -1.07", "H 8.79 -1.69 0.00", "O 4.87 1.68 -0.96", "O 0.97 -2.82 -1.07", "O 6.83 -3.95 -1.07", "Ti 6.23 0.51 -2.10", "O 6.83 3.95 -1.07", "Ti 4.23 -1.62 -2.10", "H 0.96 5.07 0.00", "Ti 0.32 1.77 -2.10", "Ti 1.35 -1.18 -2.10", "Ti 7.08 -2.29 -2.10", "H 9.77 3.38 0.00", "Ti 2.33 3.90 -2.10", "Ti 3.17 1.10 -2.09", "O 8.79 -1.70 -0.96", "O -0.99 2.82 -1.07", "Ti 8.05 2.79 -2.09", "Ti 5.21 3.46 -2.08"]}}, "as_the_other_functionals_relaxed_it": {"vdW-DF2": {"lattice_longer_by_percent": 2.5, "binding": "No atom of it is within bonding distance of the surface. It accepts 1 hydrogen bond.", "distance_from_its_Hf_to_H_ang": 3.28}}, "orbital_levels_from_the_vacuum_eV": {"about": "An empty level within 1.2 eV of the vacuum is left out.", "r²SCAN+rVV10": {"free_adsorbate": {"highest_filled": -4.55}}}, "runs_below": "They are those on the slab with its adsorbate, and any that ran out of memory. The references' had like inputs, and are left out with their warnings. The first steps were stopped after six on purpose, which the DFT code can call a failure.", "run_times": ["run in the DFT code that needed more memory, 3 runs: 83 to 446 s each on 8 vCPUs (AMD EPYC).", "relaxations with a learned potential, and not DFT (234 atoms): 85 s on one shared H100.", "search for poses with the learned potential PET-MAD-S 1.6.0 and D3, 2 runs (234 atoms): 3,319 to 3,595 s each on 16 vCPUs (AMD EPYC).", "r²SCAN+rVV10 first steps from several poses in the DFT code, 7 runs (234 atoms): 724 to 2,178 s each on 16 vCPUs (AMD EPYC).", "r²SCAN+rVV10 relaxation, 11 runs (234 atoms): 897 to 3,678 s each on 16 vCPUs (AMD EPYC).", "r²SCAN+rVV10 single point, 2 runs (234 atoms): 527 to 1,033 s each on 32 vCPUs (AMD EPYC).", "rev-vdW-DF2 relaxation, 2 runs (234 atoms): 1,254 to 2,829 s each on 16 vCPUs (Intel Xeon).", "rev-vdW-DF2 single point, 2 runs (234 atoms): 168 to 196 s each on 32 vCPUs (AMD EPYC).", "vdW-DF2 relaxation, 3 runs (234 atoms): 1,462 to 6,102 s each on 16 vCPUs (AMD EPYC, Intel Xeon).", "vdW-DF2 single point, 2 runs (234 atoms): 243 to 313 s each on 32 vCPUs (AMD EPYC)."]}